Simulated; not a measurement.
{"formula": "TbAuSn", "space_group": "P6_3mc", "property": "Mössbauer parameters", "of": {"nucleus": "119Sn"}, "method": {"name": "r²SCAN", "program": "our DFT code", "known_error": "In our tests its isomer shifts missed 27 measured ones by 0.12 mm/s on average, and its splittings were typically a quarter off, and too large for tin(II)."}, "notes": ["The parameters are for atoms at rest. Velocities are for the γ ray of 23.87 keV. The splitting has the sign of eQVzz, for the excited level's tabulated quadrupole moment Q of −132 mb (Stone, IAEA, INDC(NDS)-0833, 2021).", "The isomer shift is against CaSnO₃ or SnO₂, from the density at the nucleus by a straight line that is fitted to the measured shifts of 27 sites. How well it ranks similar crystals hasn't been tested. Any hyperfine field from the 4f moments of Tb is left out.", "Spin–orbit coupling is left out, which can move the gradients at and beside Au and Sn. In our tests it moved some heavy elements' by next to nothing, and Bi's in Bi₂Se₃ by over half.", "The remaining notes are on the crystal's structure and ground state.", "A real form can lie above another if it is made at high pressure or temperature. DFT can also misrank two forms, as r²SCAN puts rutile above anatase, and hcp Co above bcc.", "Tb is calculated as trivalent, with its 4f electrons held in the core, so their moment and levels are left out. Its PAW file is pslibrary's, regenerated with an added f projector that was set by agreement with VASP.", "The ground state's values with spin–orbit coupling are our DFT code's without it, plus the changes that VASP finds in r²SCAN, since our DFT code can't add it with our PAW files that hold 4f electrons in the core."], "structure": {"cell": {"a": 4.673, "c": 7.479}, "sites": [["Tb", "2a", 0, 0, 0], ["Au", "2b", "1/3", "2/3", 0.1701], ["Sn", "2b", "1/3", "2/3", 0.7741]], "relaxed_in": "r²SCAN", "starting_structure": "a calculated one from the Materials Project"}, "values": {"sites": {"Sn": {"isomer_shift_mm_per_s": 1.7, "quadrupole_splitting_mm_per_s": -0.72, "Vzz_1e21_V_per_m2": 8.69, "asymmetry": 0, "Vzz_axis": "along c (towards a neighbouring Au)"}}}, "ground_state": {"method": "r²SCAN", "program": "our DFT code", "energy_above_hull_meV_per_atom": 52, "magnetic_order_without_4f_moments": "none"}, "notes_on_the_results": {"notes": ["By Löwdin's projections, Sn's valence shell holds 1.42 s and 3.27 p electrons, of which the p orbital along the axis of Vzz holds 1.02 electrons, and the two across it 1.13 each on average. These counts move charge from anions to cations, so they compare only between sites with like neighbours, and to about 0.03 electron. In our tests an imbalance of under 0.2 electron followed the gradient poorly. In a few test crystals an s electron was worth about +3.6 mm/s of shift, and a p electron −0.4.", "The remaining notes are on the crystal's structure and ground state.", "The crystal lies 52 meV per atom above another structure of this formula, one built by analogy with a form of GdAuSn, in space group F-43m."]}, "run_times": {"this_property": ["Our DFT code, r²SCAN single point with electric field gradients, 2 runs (6 atoms): 27 s (1,764 k-points) and 37 s (3,300 k-points) on 4 vCPUs (AMD EPYC).", "Our DFT code, r²SCAN single point (6 atoms, 847 k-points): 23 s on 4 vCPUs (AMD EPYC).", "Together these used 5.8 vCPU-minutes."]}}